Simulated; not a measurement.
{"formula": "Ti3O5(OH)2", "space_group": "C2/m", "property": "orbital make-up of the electronic states", "method": {"name": "r²SCAN+rVV10, with Löwdin's projections of the states", "program": "our DFT code", "known_error": "In our tests on 61 crystals, our DFT code and VASP agreed within 0.05 eV on a centre and 1 point on a share nine times in ten, but another choice of orbitals often changes a share by 10 to 60% of itself, and typically moves a centre by 0.1 eV, or by 0.3 for an early metal's d and 0.7 for a metal's p."}, "notes": ["Our DFT code projects the states on free atoms' orbitals, made orthogonal by Löwdin's method, and our own script averages over energy, so counts and shares are approximate.", "A shell's centre is the mean energy of the middle 80% of its filled states, over all its element's atoms, and its marks are the means around their 10% and 90% points. Its count includes its share of the bonds, so a formally empty shell has one too.", "What a shell has below the lowest energy that is counted, as in the 2s bands of N, O and F, is left out, so its count can be short.", "Energies are from the valence-band top, and states are counted down to −12 eV. A shell may have gaps between its marks, so its centre is a mean and needn't be a level. Weight in a distant band can pull a mark far out, and the centre too.", "The shares of the highest filled and the lowest empty state are means over any states that are degenerate with them. Those within 0.3 eV can differ, since a flatter band nearby can outweigh that state.", "The rest of the states lies in shells that aren't named, such as most elements' outer s, or in no orbital, as between the atoms. Most metals' empty p shells aren't projected on, so their neighbours' counts and shares take in part of that weight.", "The remaining notes are on the crystal's structure and ground state.", "In a wide-gap oxide of Ti, V, Nb, Ta, Mo or W, the gap in r²SCAN+rVV10 is typically 0 to 15% below the measured edge of absorption, by our tests."], "structure": {"cell": {"a": 15.793, "b": 3.724, "c": 9.412, "beta": 98.29}, "sites": [["Ti", "4i", 0.1229, 0, 0.349], ["Ti", "4i", 0.1736, 0, 0.0172], ["Ti", "4i", 0.2286, 0, 0.7162], ["O", "4i", 0.0131, 0, 0.3581], ["O", "4i", 0.0779, 0, 0.1165], ["O", "4i", 0.133, 0, 0.8322], ["O", "4i", 0.1695, 0, 0.545], ["O", "4i", 0.2393, 0, 0.244], ["O", "4i", 0.2936, 0, 0.9545], ["O", "4i", 0.3467, 0, 0.6699], ["H", "4i", 0.0163, 0, 0.104], ["H", "4i", 0.044, 0, 0.6983]], "relaxed_in": "r²SCAN+rVV10", "starting_structure": "a calculated one from the Materials Project"}, "values": {"filled_shells": {"Ti 3d": {"electrons_per_atom": 2.0, "centre_eV": -2.81, "lower_mark_eV": -4.7, "upper_mark_eV": -0.9}, "O 2p": {"electrons_per_atom": 4.9, "centre_eV": -2.14, "lower_mark_eV": -4.8, "upper_mark_eV": -0.4}, "H 1s": {"electrons_per_atom": 0.3, "centre_eV": -5.77, "lower_mark_eV": -6.6, "upper_mark_eV": -4.6}}, "shares_within_0.3_eV_of_the_valence_band_top_percent": {"O 2p": 92, "Ti 3d": 6, "the rest": 2}, "shares_within_0.3_eV_of_the_conduction_band_bottom_percent": {"Ti 3d": 90, "O 2p": 8, "the rest": 2}, "shares_of_the_highest_filled_state_percent": {"O 2p": 96, "Ti 3d": 3, "the rest": 2}, "shares_of_the_lowest_empty_state_percent": {"Ti 3d": 93, "O 2p": 7}}, "ground_state": {"method": "r²SCAN+rVV10", "program": "our DFT code", "energy_above_hull_meV_per_atom": 89, "magnetic_order": "none"}, "notes_on_the_results": {"notes": ["The remaining notes are on the crystal's structure and ground state.", "Another structure of this formula, one from the Materials Project in space group Cm, lies 38 meV per atom below the crystal."]}, "run_times": {"this_property": ["Our DFT code, r²SCAN+rVV10 single point with density of states (24 atoms, 147 k-points, 1,350-point k-mesh for the density of states): 62 s on 16 vCPUs (AMD EPYC)."]}}